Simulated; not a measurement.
{"formula": "CrPd2Cu2", "space_group": "C2/m", "property": "electric field gradients and quadrupole couplings", "method": {"name": "r²SCAN", "program": "our DFT code", "known_error": "In our tests on 74 crystals, none a known magnet or with a U, 83 quadrupole couplings lay typically 10% from the measured ones, but small ones can be far off, and in four salts with nearly degenerate d orbitals Fe's Mössbauer splittings were mostly 1.6 to 3 times too large."}, "notes": ["The gradients are for atoms at rest. Vzz is the tensor's principal value of largest size. A coupling is the size of eQVzz/h, for the isotope's tabulated quadrupole moment Q (Stone, IAEA, INDC(NDS)-0833, 2021).", "The gradient at Pd is what is left of large parts that cancel. In our repeats of gradients over 0.3 × 10²¹ V/m² that passed our other checks, our DFT code's and VASP's sizes differed by over a quarter at 3 of 36 sites of Pd and 12 of 55 of Pt.", "The gradients are those of the magnetic state, whose order, uneven filling of the orbitals or slight distortion can give a site a gradient or an asymmetry that the structure's symmetry forbids. Where it makes a site's atoms differ, the largest is given. An NQR line leaves out the hyperfine field of that order, which would split it.", "The remaining notes are on the crystal's structure and ground state.", "r²SCAN puts the magnetic metals Cr, Fe and Co too low in energy beside many of their compounds, so one that has been made can seem unstable, most of all where that element is among its competing phases.", "r²SCAN can give a metal moments that are too large, or that the real one lacks, and can choose the wrong order."], "caution": "Some of these results are doubtful; see the notes after them.", "structure": {"cell": {"a": 8.373, "b": 3.793, "c": 5.952, "beta": 134.15}, "sites": [["Cr", "2a", 0, 0, 0], ["Pd", "4i", 0.409, 0, 0.2037], ["Cu", "4i", 0.1954, 0, 0.5944]], "relaxed_in": "r²SCAN", "starting_structure": "a calculated one from the Alexandria database"}, "values": {"sites": {"Cr": {"Vzz_1e21_V_per_m2": 0.84, "asymmetry": 0.7, "isotope": "53Cr", "quadrupole_coupling_size_MHz": 3.06, "highest_NQR_line_MHz": 1.65}, "Pd": {"Vzz_1e21_V_per_m2": -3.13, "asymmetry": 0.29, "isotope": "105Pd", "quadrupole_coupling_size_MHz": 50.0, "highest_NQR_line_MHz": 14.8}, "Cu": {"Vzz_1e21_V_per_m2": -0.73, "asymmetry": 0.63, "Vzz_axis": "along its bonds to Cu and Pd", "isotope": "63Cu", "quadrupole_coupling_size_MHz": 3.91, "highest_NQR_line_MHz": 2.08}}}, "ground_state": {"method": "r²SCAN", "program": "our DFT code", "energy_above_hull_meV_per_atom": 41, "magnetic_order": "antiferromagnetic"}, "notes_on_the_results": {"notes": ["By Löwdin's projections, Cu's d orbitals hold 9.77 electrons, and dxy + dx²−y² − (dxz + dyz)/2 − dz² is −0.01, with z along the axis of Vzz. These counts move charge from anions to cations, so they compare only between sites with like neighbours, and to about 0.03 electron. A positive imbalance makes Vzz more positive, but uneven p orbitals, which aren't counted, often outweigh it.", "At Cr and Pd, a coarser mesh of k-points may change the gradient by up to a quarter, or by 0.04 × 10²¹ V/m² where it is small.", "The remaining notes are on the crystal's structure and ground state.", "A non-collinear magnetic order, of which none was calculated, is likely to be lower."]}, "run_times": {"this_property": ["Our DFT code, r²SCAN single point with electric field gradients, 2 runs (20 atoms, spin-polarised): 73 s (7×7×7 k-mesh) and 3.0 min (9×9×9 k-mesh) on 16 vCPUs (Intel Xeon).", "Our DFT code, r²SCAN single point (20 atoms, 360 k-points, spin-polarised): 2.1 min on 16 vCPUs (Intel Xeon).", "Together these used 1.7 vCPU-hours."]}}